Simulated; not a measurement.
{"formula": "Zn2NBr", "space_group": "Pnma", "property": "spin–orbit splittings at the band edges", "method": {"name": "r²SCAN with spin–orbit coupling", "program": "dft", "known_error": "In our tests on 11 semiconductors with no atom heavier than tellurium, r²SCAN's split-off energies were typically 5% under the measured ones (in Carrier and Wei, arXiv:cond-mat/0403409), while its gaps are usually too narrow, and its spin splittings have had only one test against measurement (Sakano et al., arXiv:1205.3005)."}, "notes": ["The bands, and so the gap, were made self-consistent with spin–orbit coupling, with no atom moved.", "The crystal has an inversion, which with time reversal keeps every level twofold, so no band's spins are split.", "The remaining notes are on the crystal's structure and ground state.", "The gap in r²SCAN is typically 20 to 30% too narrow, by our tests."], "values": {"r²SCAN_gap_without_the_coupling_eV": 2.54, "r²SCAN_gap_with_the_coupling_eV": 2.51, "valence_top_at": "Γ", "conduction_bottom_at": "Γ", "valence_spin_splitting_meV": 0, "valence_spin_splitting_coefficient_α_eV_Å": 0, "conduction_spin_splitting_meV": 0, "conduction_spin_splitting_coefficient_α_eV_Å": 0}, "measured": ["Measured on Zn2NBr (Pna21): band gap 3.28 eV."], "structure": {"cell": {"a": 6.207, "b": 6.094, "c": 7.644}, "sites": [["Zn", "4a", 0, 0, 0], ["Zn", "4c", 0.124, 0.25, 0.3219], ["N", "4c", 0.4269, 0.25, 0.3725], ["Br", "4c", 0.415, 0.25, 0.8848]], "relaxed_in": "r²SCAN", "starting_structure": "a calculated one from the Open Quantum Materials Database"}, "ground_state": {"method": "r²SCAN", "program": "dft", "energy_above_hull_meV_per_atom": 0, "magnetic_order": "none"}, "notes_on_the_results": {"notes": ["Without the coupling, the valence edge at Γ has three levels within 57 meV. With it, the second pair of levels there lies 69 meV lower than the first, and the third 98 meV lower. The closest fit to one threefold level has a split-off energy of 70 meV, with the reverse of the coupling's sign in p orbitals. That doesn't count as a value, since without the coupling another level lies only 174 meV beyond them, and may be among those pairs.", "Without the coupling, the conduction edge isn't a threefold level that lies clear of the other bands, so it gets no split-off energy."]}, "run_times": {"this_property": ["r²SCAN+SOC single point with band energies (16 atoms, 36 k-points, with a search for the band edges over many further k-points): 23 s on 16 vCPUs (Intel Xeon)."]}}